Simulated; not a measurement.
{"formula": "Rb2SrNpS4", "space_group": "P2/m", "property": "magnetic ordering temperature, exchange couplings and magnons", "method": {"name": "r²SCAN+rVV10 fit to collinear orders' energies, with a classical Monte Carlo", "program": "The DFT code and UppASD 6.0.2", "known_error": "Our tests had too few crystals with such spins to give its error."}, "notes": ["These values belong to the calculated collinear order, which may well not be the real one, and another order would have others.", "The couplings are from the energies of collinear orders, with the relaxed crystal held. 16 runs were made, in cells of up to 32 atoms. The k-meshes have 20 to 48 points.", "The Curie–Weiss temperature is much rougher than an ordering temperature, and can have the wrong sign where couplings compete.", "With the same couplings, quantum spins S would have mean-field and Curie–Weiss temperatures (S + 1)/S times as large as these classical ones.", "The remaining notes are on the crystal's structure and ground state.", "A partly filled 5f shell has several states in r²SCAN, and a calculation can end in one that is up to 0.1 eV per atom above the lowest, with another gap and another ranking of the magnetic orders.", "The ground state's moments on neptunium are the spins alone, without the orbital moments that spin–orbit coupling brings. The real moments on neptunium, and their order, may be quite different, or they may vanish.", "r²SCAN puts the filled 5f levels of neptunium too high and the empty ones too low, so the real gap may be much wider than r²SCAN's.", "r²SCAN+rVV10 can choose the wrong magnetic order, or give one to a crystal that really has none."], "caution": "Some of these results are doubtful; see the notes after them.", "values": {"curie_temperature_K": null}, "structure": {"cell": {"a": 7.357, "b": 4.189, "c": 7.921, "beta": 107.44}, "sites": [["Rb", "1a", 0, 0, 0], ["Rb", "1e", 0.5, 0.5, 0], ["Sr", "1f", 0, 0.5, 0.5], ["Np", "1g", 0.5, 0, 0.5], ["S", "2m", 0.2615, 0, 0.6975], ["S", "2n", 0.2877, 0.5, 0.3062]], "relaxed_in": "r²SCAN+rVV10", "starting_structure": "a calculated one from the Alexandria database"}, "ground_state": {"method": "r²SCAN+rVV10", "program": "dft", "energy_above_hull_meV_per_atom": 14, "magnetic_order": "ferromagnetic", "kind_of_order_is_decided_in_this_method": false}, "notes_on_the_results": {"notes": ["Because of the f moments of Np, none of the figures below is given as a value.", "They are fitted to E = −Σ J e·e over pairs of unit vectors, so a positive J favours parallel spins. There are 5 couplings, out to 8.5 Å, which take in those of longer bonds. Of the couplings, 1 is too small to tell from none, and taken as none. The fit misses the energies by 0.01 meV per spin, where those energies span 15 meV per spin. The spins are Np 3.0 μB, by the orders' net moments. Spin–orbit coupling is left out, and the functional describes the f moments of Np badly, so what follows may be far from the truth.", "The chief couplings in meV, each with the first atom's number of such neighbours: Np–Np +7.48 (2 at 4.19 Å), −0.02 (2 at 7.36 Å), +0.02 (2 at 7.92 Å), +0.12 (4 at 8.47 Å).", "All of one atom's couplings add up to: Np +15.5 meV.", "In the model this order is stable against every small turn, so no spiral, canting or other order lies lower.", "In a classical Monte Carlo (UppASD) it orders at 12 K, against 60 K in mean field. In one direction its order has next to no stiffness, since its layers or chains are hardly coupled or since couplings cancel, and a lone layer or chain of such spins never quite orders. So the Monte Carlo's figure is only an estimate: the temperature at which the order spreads across the finite sample that was simulated, or across one of its layers. Whether and where the real crystal orders would depend on its anisotropy and on quantum fluctuations, which are left out. The Curie–Weiss temperature is +60 K for these classical spins.", "Magnons, by UppASD's linear spin-wave theory without anisotropy: their band is 21 meV wide, and the stiffness D of ħω = Dq² is 7.9 meV Å², the geometric mean of three principal values that run from 0.66 to 90. That is an exchange stiffness A of 0.04 pJ/m.", "The remaining notes are on the crystal's structure and ground state.", "The magnetic order is undecided, since the lowest states are too close to rank with confidence."]}, "run_times": {"this_property": ["r²SCAN+rVV10 single point, 16 runs (spin-polarised): from 33 s (16 atoms, 40 k-points) to 2.1 min (32 atoms, 24 k-points) on 16 vCPUs (Intel Xeon), summing to 21 min.", "UppASD, classical Heisenberg Monte Carlo temperature scan with the model's ground state and spin waves (1 spin and 5 couplings per cell, supercells of some thousands of spins): 12 s on 16 vCPUs (Intel Xeon).", "Together these used 5.6 vCPU-hours."]}}